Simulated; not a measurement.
{"formula": "Na2UTi2Te6", "space_group": "C2/m", "property": "band gap", "method": {"name": "HSE06, without phonons or spin–orbit coupling", "program": "dft", "known_error": "We have no test on such magnets, and in our tests on four magnetic dioxides of actinides HSE06 missed the measured gap by 0.3 eV on average."}, "notes": ["The least direct gap is taken within one spin.", "HSE06 can hold up moments and open a false gap in a compound that is really a metal, as many with one d electron or a mixed valence are.", "HSE06 with spin–orbit coupling isn't set up here for magnets.", "Spin–orbit coupling, which is left out, splits a partly filled f shell, and may change this gap markedly.", "Coordinates of k are in the reciprocal axes of the conventional cell.", "The remaining notes are on the crystal's structure and ground state.", "A partly filled 5f shell has several states in r²SCAN, and a calculation can end in one that is up to 0.1 eV per atom above the lowest, with another gap and another ranking of the magnetic orders. In our tests, r²SCAN's volumes for metals with moments on uranium ran from 4% too small to 7% too large.", "DFT can miss strong correlation in the 5f bands of uranium, so the real states at the Fermi level may be quite different.", "r²SCAN+rVV10 can give a metal moments that are too large, or that the real one lacks, and can choose the wrong order."], "caution": "The crystal's structure or ground state is in some doubt; see the notes after the results.", "values": {"band_gap_eV": 0.7, "gap_type": "indirect", "valence_top_at": "Γ", "conduction_bottom_at": "zone-boundary point k = (0.5, 0.5, −0.5)", "least_direct_gap_eV": 1.31, "least_direct_gap_at": "Γ", "band_gap_with_spin_orbit_eV": null}, "structure": {"cell": {"a": 7.102, "b": 12.462, "c": 7.829, "beta": 107.24}, "sites": [["Na", "4g", 0, 0.1549, 0], ["U", "2c", 0, 0, 0.5], ["Ti", "4h", 0, 0.3288, 0.5], ["Te", "4i", 0.2894, 0, 0.2801], ["Te", "8j", 0.2515, 0.1764, 0.7252]], "relaxed_in": "r²SCAN+rVV10", "starting_structure": "a calculated one from the Alexandria database"}, "ground_state": {"method": "r²SCAN+rVV10", "program": "dft", "energy_above_hull_meV_per_atom": 30, "band_gap_eV": 0.0, "band_gap_with_spin_orbit_eV": 0.0, "magnetic_order": "ferromagnetic", "kind_of_order_is_decided_in_this_method": false}, "notes_on_the_results": {"notes": ["Both edges belong to the majority spin.", "The structure was relaxed as a metal's, since r²SCAN+rVV10 leaves it no gap.", "The remaining notes are on the crystal's structure and ground state.", "The ground state's moments on uranium are the spins alone, without the orbital moments that spin–orbit coupling brings. The real moments on uranium, and their order, may be quite different, and in many such metals they vanish.", "The magnetic order is undecided, since an order that lay near or below parallel spins in rougher runs has no final run on this structure.", "A distortion to a lower symmetry strains the crystal by up to 0.4% and shifts atoms by up to 0.05 Å, which is averaged out in the structure that is given."]}, "run_times": {"this_property": ["HSE06 single point with band energies, 2 runs (11 atoms, 48 k-points, bands at 8 k-points, spin-polarised): 18 to 51 min each on 32 vCPUs (Intel Xeon).", "PBEsol+U single point, 2 runs (11 atoms, 8 k-points, spin-polarised): 23 s to 3.0 min each on 4 vCPUs (Intel Xeon).", "PBEsol+U search for the lowest filling of the orbitals (11 atoms, 8 k-points, spin-polarised, light settings): 6.8 min on 4 vCPUs (Intel Xeon).", "Together these used 37 vCPU-hours."]}}